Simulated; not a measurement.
{"formula": "BaMnPF", "space_group": "P4/nmm", "property": "lattice thermal conductivity", "of": {"temperature_K": 300}, "method": {"name": "the phonons' Boltzmann equation with three-phonon, four-phonon and isotope scattering but none by spins, and wave-like tunnelling between branches, on forces from r²SCAN", "program": "The DFT code, phono3py 4.13 and FourPhonon 1.3, with our own scripts for the force constants", "known_error": "In our test of r²SCAN near 300 K on 44 crystals that are bonded in three dimensions, it lay typically 13% above single crystals' measured values and 50% above polycrystals', and one in ten was off by a factor of 2. None of those was a metal or a magnet, or held hydrogen."}, "notes": ["The conductivity is a mean over directions, for the perfect lattice as it is at 0 K, whether or not that survives to this temperature.", "The force constants were fitted to the forces in 90 randomly displaced supercells, with Born charges found by perturbation theory with PBEsol+U, on the crystal as relaxed in that, with a U of 3.9 eV on Mn.", "The forces are those of the antiferromagnetic state that was calculated, at 0 K. Heat that the spins carry is left out, and so is their scattering of phonons. That scattering would lower the lattice's part, above all where the spins are disordered. In our test at 300 K, MnF₂, MnO and MnTe, and NiO and Fe₂O₃ with a U, came out at 0.7 to 1.4 times their measured conductivities, but Cr₂O₃ at 3.4 times.", "The strongest bonds set the cubic forces' share, which says little of a loosely held atom.", "The carriers' medians are weighted by the heat that each mode carries, and that of the free path needn't be the product of the other two. These medians follow whichever modes still carry the heat, so more scattering can raise them.", "Branches are counted from the lowest at each wavevector.", "The phonons' mesh has 1,183 wavevectors, and a listed mode's share of the heat is that of all its equivalent wavevectors together. The modes nearest Γ also stand for the longer waves that the mesh misses, so their shares, and those of the lowest frequencies, depend on the mesh.", "Tunnelling between branches is in the conductivity, and is left out of the shares of the heat and of the medians.", "The grains' walls are taken to scatter every phonon. The values by axis within one grain have the bulk crystal's tunnelling.", "The heat capacity and the diffusivity too are the vibrations' alone.", "Wavevectors q are in the reciprocal axes of the conventional cell.", "The remaining notes are on the crystal's structure and ground state.", "r²SCAN can choose the wrong magnetic order, or give one to a crystal that really has none."], "caution": "The crystal's structure or ground state is in some doubt; see the notes after the results.", "values": {"conductivity_W_per_m_K": 7.3, "conductivity_by_axis_W_per_m_K": {"a": 8.6, "b": 8.6, "c": 4.6}, "isotopically_pure_conductivity_W_per_m_K": 7.3, "conductivity_in_100_nm_grains_W_per_m_K": 4.3, "conductivity_by_axis_within_one_100_nm_grain_W_per_m_K": {"a": 5.4, "b": 5.4, "c": 2.2}, "frequency_below_which_heat_is_carried_in_100_nm_grains_cm-1": {"50%": 75, "90%": 186}, "percent_of_heat_by_the_lowest_three_branches_in_100_nm_grains": 52, "lattice_thermal_diffusivity_mm2_per_s": 3.9, "isochoric_heat_capacity_MJ_per_m3_K": 1.86, "heat_carriers": {"median_free_path_nm": 43, "median_speed_km_per_s": 2.2, "median_lifetime_ps": 19, "percent_of_heat_capacity_that_carries_half_the_heat": 1.4}, "frequency_below_which_heat_is_carried_cm-1": {"50%": 52, "90%": 148}, "percent_of_heat_by_frequency_cm-1": {"0 to 25": 16, "25 to 50": 32, "50 to 75": 19, "75 to 100": 11, "100 to 125": 9, "125 to 150": 3, "150 to 175": 3, "175 to 200": 1, "200 to 225": 1, "over 225": 4}, "percent_of_heat_by_branch": {"1": 24, "2": 19, "3": 26, "4": 4, "5": 6, "6": 4, "7 to 24": 18}, "modes_that_carry_the_most_heat": [{"branch": 3, "at": "q = (1/13, 0, 0)", "equivalent_wavevectors": 4, "frequency_cm-1": 30, "speed_km_per_s": 4.6, "lifetime_ps": 150, "percent_of_heat": 7.4}, {"branch": 1, "at": "q = (1/13, 0, 1/7)", "equivalent_wavevectors": 8, "frequency_cm-1": 20, "speed_km_per_s": 2.4, "lifetime_ps": 200, "percent_of_heat": 4.5}, {"branch": 3, "at": "q = (0, 0, 1/7)", "equivalent_wavevectors": 2, "frequency_cm-1": 22, "speed_km_per_s": 4.3, "lifetime_ps": 220, "percent_of_heat": 3.5}, {"branch": 2, "at": "q = (1/13, 1/13, 0)", "equivalent_wavevectors": 4, "frequency_cm-1": 26, "speed_km_per_s": 2.8, "lifetime_ps": 180, "percent_of_heat": 2.8}, {"branch": 1, "at": "q = (1/13, 0, 0)", "equivalent_wavevectors": 4, "frequency_cm-1": 16, "speed_km_per_s": 2.5, "lifetime_ps": 160, "percent_of_heat": 2.4}, {"branch": 3, "at": "q = (1/13, 0, 1/7)", "equivalent_wavevectors": 8, "frequency_cm-1": 37, "speed_km_per_s": 4.4, "lifetime_ps": 29, "percent_of_heat": 2.2}, {"branch": 2, "at": "q = (1/13, 0, 1/7)", "equivalent_wavevectors": 8, "frequency_cm-1": 21, "speed_km_per_s": 2.5, "lifetime_ps": 73, "percent_of_heat": 1.8}, {"branch": 2, "at": "q = (1/13, 1/13, 1/7)", "equivalent_wavevectors": 8, "frequency_cm-1": 30, "speed_km_per_s": 2.7, "lifetime_ps": 66, "percent_of_heat": 1.7}], "heat_capacity_weighted_anharmonic_linewidth_percent_of_frequency": 1.1, "cubic_forces_at_classical_thermal_displacements_percent_of_harmonic": 20, "four_phonon_percent_of_heat_carrying_phonons_scattering": 6, "tunnelling_percent_of_conductivity": 1}, "structure": {"origin_choice": 2, "cell": {"a": 4.166, "c": 9.523}, "sites": [["Ba", "2c", 0.25, 0.25, 0.3329], ["Mn", "2a", 0.75, 0.25, 0], ["P", "2c", 0.25, 0.25, 0.8593], ["F", "2b", 0.75, 0.25, 0.5]], "relaxed_in": "r²SCAN", "starting_structure": "a measured one from the Crystallography Open Database"}, "ground_state": {"method": "r²SCAN", "program": "dft", "energy_above_hull_meV_per_atom": 0, "magnetic_order": "antiferromagnetic"}, "notes_on_the_results": {"notes": ["The conductivity would be 8% higher without four-phonon scattering, and 4% lower in the relaxation-time approximation.", "Our own correction for the longest sound waves, which phono3py's mesh samples poorly, gives 12% of the conductivity.", "By the fitted force constants, the lowest optical mode at Γ is 76 cm⁻¹, moving the atoms mostly perpendicular to c, with 46% of its kinetic energy on Mn, 31% on Ba and 19% on P; and the lowest mode of the waves that double the cell, at Z, is 43 cm⁻¹, moving the atoms mostly perpendicular to c, with 89% of its kinetic energy on Ba and 11% on F.", "A separate calculation of its harmonic spectrum, by frozen waves, found no imaginary mode at its own wavevectors.", "The remaining notes are on the crystal's structure and ground state.", "Without a U, the gap in r²SCAN of a compound with moments on an open d shell can be several times too narrow."]}, "run_times": {"this_property": ["Drawing of randomly displaced supercells: 1 s on 4 vCPUs (AMD EPYC).", "r²SCAN single point, 94 runs (spin-polarised): from 10 s (24 atoms, 12 k-points) to 36 s (40 atoms, 3×3×3 k-mesh) on 16 vCPUs, summing to 27 min.", "PBEsol+U single point, 2 runs (8 atoms, spin-polarised): 10 s (64 k-points) and 24 s (256 k-points) on 4 vCPUs (AMD EPYC).", "PBEsol+U relaxation (8 atoms, 64 k-points, spin-polarised, 6 steps): 26 s on 4 vCPUs (AMD EPYC).", "PBEsol+U single point with band energies, 2 runs (8 atoms, 256 k-points, spin-polarised): 21 s (bands at 3 k-points) and 38 s (bands at 58 k-points) on 4 vCPUs (AMD EPYC).", "PBEsol+U DFPT permittivity and Born charges with their ground state (8 atoms, 128 k-points, 128-point k-mesh for the field's response in a reduced basis, 576-point k-mesh for the sum of the electric susceptibility, spin-polarised): 1.8 min on 16 vCPUs (AMD EPYC).", "phono3py and FourPhonon, phonon Boltzmann transport with three-phonon scattering and randomly sampled four-phonon processes, after a fit of force constants to given forces (8 atoms, 1,183 three-phonon q-points): 1.9 min on 16 vCPUs (Intel Xeon).", "Together these used 8.2 vCPU-hours."]}}